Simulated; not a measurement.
{"formula": "C15H13ClN2O", "space_group": "P2_1", "property": "orbital make-up of the electronic states", "method": {"name": "r²SCAN+rVV10, with Löwdin's projections of the states", "program": "our DFT code", "known_error": "In our tests on 61 crystals, our DFT code and VASP agreed within 0.05 eV on a centre and 1 point on a share nine times in ten, but another choice of orbitals often changes a share by 10 to 60% of itself, and typically moves a centre by 0.1 eV, or by 0.3 for an early metal's d and 0.7 for a metal's p."}, "notes": ["Our DFT code projects the states on free atoms' orbitals, made orthogonal by Löwdin's method, and our own script averages over energy, so counts and shares are approximate.", "A shell's centre is the mean energy of the middle 80% of its filled states, over all its element's atoms, and its marks are the means around their 10% and 90% points. Its count includes its share of the bonds, so a formally empty shell has one too.", "What a shell has below the lowest energy that is counted, as in the 2s bands of N, O and F, is left out, so its count can be short.", "Energies are from the valence-band top, and states are counted down to −12 eV. A shell may have gaps between its marks, so its centre is a mean and needn't be a level. Weight in a distant band can pull a mark far out, and the centre too.", "The shares of the highest filled and the lowest empty state are means over any states that are degenerate with them. Those within 0.3 eV can differ, since a flatter band nearby can outweigh that state.", "The rest of the states lies in shells that aren't named, such as most elements' outer s, or in no orbital, as between the atoms.", "The remaining notes are on the crystal's structure and ground state.", "In a crystal of molecules, the gap in r²SCAN+rVV10 was typically 35 to 45% narrower than by G₀W₀ in our tests."], "structure": {"cell": {"a": 6.511, "b": 7.818, "c": 12.74, "beta": 100.1}, "sites": [["C", "2a", 0.0347, 0.0079, 0.1542], ["C", "2a", 0.097, 0.9097, 0.2446], ["C", "2a", 0.1742, 0.0351, 0.0848], ["C", "2a", 0.179, 0.5, 0.5407], ["C", "2a", 0.2804, 0.7792, 0.6973], ["C", "2a", 0.2976, 0.8393, 0.2657], ["C", "2a", 0.3006, 0.3654, 0.2468], ["C", "2a", 0.3493, 0.8734, 0.7894], ["C", "2a", 0.3508, 0.6289, 0.5295], ["C", "2a", 0.3662, 0.7372, 0.3613], ["C", "2a", 0.3729, 0.9643, 0.1031], ["C", "2a", 0.3694, 0.2709, 0.3386], ["C", "2a", 0.4207, 0.7268, 0.6326], ["C", "2a", 0.4334, 0.8653, 0.1935], ["C", "2a", 0.4412, 0.4168, 0.1825], ["H", "2a", -0.0104, 0.8848, 0.2989], ["H", "2a", 0.0547, 0.1545, 0.5394], ["H", "2a", 0.1203, 0.5631, 0.8629], ["H", "2a", 0.1288, 0.9551, 0.4896], ["H", "2a", 0.1167, 0.7455, 0.6759], ["H", "2a", 0.1372, 0.3994, 0.2251], ["H", "2a", 0.2393, 0.9133, 0.8395], ["H", "2a", 0.2599, 0.2298, 0.3887], ["H", "2a", 0.3863, 0.4913, 0.1113], ["H", "2a", 0.4116, 0.31, 0.7901], ["H", "2a", 0.4781, 0.9871, 0.0475], ["H", "2a", 0.4828, 0.5514, 0.5134], ["H", "2a", 0.497, 0.6504, 0.359], ["O", "2a", 0.2262, 0.363, 0.5874], ["N", "2a", 0.017, 0.0422, 0.5002], ["N", "2a", 0.2782, 0.747, 0.4431], ["Cl", "2a", 0.0966, 0.1611, 0.9729]], "relaxed_in": "r²SCAN+rVV10", "starting_structure": "a measured one from the Crystallography Open Database"}, "values": {"filled_shells": {"C 2p": {"electrons_per_atom": 2.7, "centre_eV": -4.61, "lower_mark_eV": -9.2, "upper_mark_eV": -0.8}, "H 1s": {"electrons_per_atom": 0.7, "centre_eV": -5.76, "lower_mark_eV": -9.6, "upper_mark_eV": -2.6}, "O 2p": {"electrons_per_atom": 4.7, "centre_eV": -2.78, "lower_mark_eV": -6.3, "upper_mark_eV": -0.3}, "N 2p": {"electrons_per_atom": 3.8, "centre_eV": -4.28, "lower_mark_eV": -8.9, "upper_mark_eV": -0.7}, "Cl 3p": {"electrons_per_atom": 5.1, "centre_eV": -3.13, "lower_mark_eV": -6.4, "upper_mark_eV": -1.5}}, "shares_within_0.3_eV_of_the_valence_band_top_percent": {"C 2p": 50, "O 2p": 24, "N 2p": 15, "Cl 3p": 8, "H 1s": 1, "the rest": 3}, "shares_within_0.3_eV_of_the_conduction_band_bottom_percent": {"C 2p": 72, "N 2p": 19, "Cl 3p": 2, "H 1s": 1, "O 2p": 1, "the rest": 5}, "shares_of_the_highest_filled_state_percent": {"C 2p": 48, "O 2p": 25, "N 2p": 16, "Cl 3p": 7, "H 1s": 1, "the rest": 2}, "shares_of_the_lowest_empty_state_percent": {"C 2p": 73, "N 2p": 19, "Cl 3p": 2, "H 1s": 1, "the rest": 5}}, "ground_state": {"method": "r²SCAN+rVV10", "program": "our DFT code", "energy_above_hull_meV_per_atom": 229, "magnetic_order": "none"}, "notes_on_the_results": {"notes": ["The remaining notes are on the crystal's structure and ground state.", "Its volume ends 7% smaller than in the measured structure from which it began. The calculation leaves out thermal and zero-point expansion."]}, "run_times": {"this_property": ["Our DFT code, r²SCAN+rVV10 single point with density of states (64 atoms, 48 k-points, 315-point k-mesh for the density of states): 3.4 min on 16 vCPUs (AMD EPYC)."]}}